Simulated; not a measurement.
{"title": "HCl breaking the Ge–Ge chain bond of (*Ge)(*GeF)₂GeF, on Ge(110), with one F on each top Ge atom", "sort": "cleavage of a chain bond", "process": "chemical etching, by neutral molecules or atoms in a vacuum, with no ions, light or solvent", "equation": "(*Ge)(*GeF)₂GeF + HCl(g) → (*Ge)(*GeF)GeClF + *GeHF", "notation": "A star marks an atom that is bound to the rest of the solid, a dot a dangling bond, and (g) one molecule or atom in the gas.", "surface": "Ge(110), with one F on each top Ge atom. It was made from the H-ended face, with F in place of each H.", "molecules": ["HCl, hydrogen chloride"], "series": [{"series": "A molecule breaks one of a surface atom's bonds (the proton's relay: none; the surface: Ge(110), with one F on each top Ge atom; the site: 1; the bond: to *GeF (a chain bond); the atom's end groups: F; the atom's bonds to the solid: 3)", "what_changes": "the etchant", "here": "HCl"}, {"series": "A molecule breaks one of a surface atom's bonds (the etchant: HCl; the proton's relay: none; the atom's end groups: F; the atom's bonds to the solid: 3; the kind of bond: one to the solid)", "what_changes": "the surface and its site, and where an atom has unlike bonds the one that breaks", "here": "Ge(110), with one F on each top Ge atom; site 1; (*Ge)(*GeF)₂GeF; bond to *GeF (a chain bond)"}, {"series": "A molecule breaks one of a surface atom's bonds (the etchant: HCl; the proton's relay: none; the surface: Ge(110), with one F on each top Ge atom; the site: 1; the atom's end groups at first: F; the kind of bond: one to the solid; the earlier steps' gas: F₂)", "what_changes": "the number of earlier steps on that atom", "here": "0, (*Ge)(*GeF)₂GeF, bond to *GeF (a chain bond)"}], "method": {"slab": "The slab was cut from the bulk crystal, with 5 atomic layers and an H-capped back. The lowest layer and its H are held. For this record DFT relaxed all but the 24 held atoms of the slab's 84 (Ge₆₀H₁₂F₁₂), in a periodic cell of 12.00 by 11.31 Å at 90° (1.36 nm²) that is 25 Å high. The cell's sides and the held atoms' places were set beforehand, with our DFT code, another plane-wave PAW code.", "dft": "Plane-wave PAW DFT in VASP 6.6.1, with a cutoff of 500 eV, a 2×2 mesh of k-points shifted from Γ by 0.5 and 0.5 of a step, Gaussian smearing of 0.01 eV and a dipole correction. Each gas is one molecule in a box, at the same cutoff. The PAW datasets are VASP's Cl_h, F_GW_new, Ge_GW, Ge_d and H_GW, whose projectors are applied in real space on slabs. Of an element's two, the one with the d shell as valence is for its atoms in the bonds that the search named, those that leave, those bound to N, O or F before the step, and a gas's. Structures were converged on r²SCAN+rVV10's own forces, to 0.045 eV/Å unless a doubt says otherwise, by our optimiser, in which a learned potential only chooses the next point. Each energy is then a single point from a fresh start, with its total moment held at a whole number. Where a closed shell on a slab had orbitals that polarise easily, or a narrow gap, a start with opposed moments was tried too, and a triplet if that won, if the gap was narrow or, in r²SCAN+rVV10, if one atom had filled and empty levels close together. A molecule with a small gap was tried at other total moments. Other methods began from r²SCAN+rVV10's moments, and on a slab kept an open shell's total. The lowest state is given, and that search can miss a lower one. The values in HSE06-D3(BJ), rev-vdW-DF2 and RPBE are such single points on r²SCAN+rVV10's structures, and not those methods' own minima or saddles. RPBE has no dispersion term, so can put a state that dispersion binds, as it does a large adsorbed molecule, far too high. Short launches in RPBE start each run, seed its spins, and print the charges of r²SCAN+rVV10's orbitals, which they then hold still. Their energies and forces, of which VASP can warn, aren't used. HSE06's exact exchange is on VASP's coarser grid (PRECFOCK = Fast), which by an estimate puts about 1% of such cases off by 0.02 to 0.05 eV, or over 10% of a small value.", "search": "Paths were searched with the potential PET-MAD (PET-MAD-S 1.6, learned from r²SCAN without spin), with D3(BJ) added. From 2 choices of reacting atoms it relaxed 96 poses with the bonds half made, tried to climb from 2 of them to saddles, and drove the bonds from 26 other starts, and found 2 paths, repeats included. 2 of the lowest paths were then tried in DFT. The record gives one that runs downhill from the gas if there is one, and otherwise the lowest, preferring those without side reactions. Each saddle has a negative curvature in DFT, and was followed down on both sides. A lower path, or another reaction altogether, may exist. Any barrier between the gas and the path's start wasn't searched for in DFT. Beside those counts, a second search from 24 new starts, with another learned potential, offered DFT one further path. The lowest product was also sought by a second search, from new starts.", "clusters": "A value “on a cluster” is the slab's in HSE06-D3(BJ), plus the named method's less HSE06-D3(BJ)'s on H13ClF2Ge6, which is cut from each structure around the reacting atoms, with H on its 12 cut bonds. A gas is its own cluster. Those runs are PySCF's, all-electron and scalar-relativistic (X2C), with density fitting and no counterpoise correction. The functionals are in x2c-TZVPPall with added diffuse functions, and the VV10 and rVV10 terms are evaluated on densities that were converged without them. Whatever the cluster leaves out, such as most of a molecule's binding by dispersion, stays the hybrid's. As a test of the cut, the change from r²SCAN+rVV10 to HSE06-D3(BJ) in the barrier differs by 0.12 eV between cluster and slab, or 7% of that value. In six steps of deposition, ωB97M-V's values on a cluster lay a mean 0.07 eV (6%) from its values on the whole slab in our DFT code, mostly binding more, and 0.19 eV (25%) for one adsorption.", "zero_point_terms": "They are harmonic, from the vibrations of 10 atoms at and around the reacting bonds, with all the others held. DFT's are from central differences of 0.03 Å, which soften the turning of an X–H, so that a free H₂'s or HF's reads up to about 200i cm⁻¹. "}, "known_errors": ["Where 17 saddles from the same search were set against experiments, mostly for small molecules on silicon and metals, r²SCAN+rVV10's energy from the gas was off by 0.38 eV on average (70% of their mean size), and too low in 16. Against seven measured activation energies of eliminations from silanes, halodisilanes and germanes in the gas, r²SCAN+rVV10 with zero-point terms was off by 0.18 eV on average (8%), and missed our mark on the changes between like reactions (0.28 eV off, or about 100% of their mean size). On those molecules ωB97M-V (7%) and CCSD(T) (5%) met our marks. The highest step of one atom's removal didn't predict the measured activation energies of eight whole etches of Si and SiO₂, and missed our mark. Three of those, all by halogens or their atoms, had a stage for which no path to a stable product was found, and the other five were off by 0.8 eV on average (about 80%). These checks, and any counts of repeated searches, are from calculations in our DFT code, another code. The quickest 26 of 28 steps that were searched afresh in both codes had the same sort of outcome, though in one a search found only a part of the path. Their r²SCAN+rVV10 barriers and other energies differed by a mean 0.018 eV (under 2%), and by at most 0.05 eV but for two reaction energies (0.13 and 0.28 eV), whose searches probably found different products. The other 2 weren't compared.", "In a random 44 steps with a whole barrier, a harder search from another seed moved that by a mean 0.04 eV (3%), and lowered no highest saddle by over 0.05 eV, but in two it found only a barrier 0.3 or 0.5 eV (5 or 48%) higher. Of eight with a partial or stray path, it lowered one by 1.05 eV (75% of those barriers' mean). Of 11 with no barrier, it gave a saddle in one. ", "Energies are electronic ones, extrapolated to no smearing, with no zero-point, thermal or entropy terms and no spin–orbit coupling. They hold for this slab and coverage, and the slab's size wasn't varied for this case."], "reacting_bonds": {"mechanism_searched": "The reacting Ge atom gains Cl, and the Ge atom from which it parts gains H.", "site_and_mechanism": "directly", "bonds_to_form": ["Ge49–Cl85", "Ge55–H86"], "bonds_to_break": ["Cl85–H86", "Ge49–Ge55"]}, "outcome": "One saddle was found on the path.", "values": [{"quantity": "barrier", "definition": "The energy of the saddle less that of the path's start.", "eV": {"r²SCAN+rVV10": 1.75, "HSE06-D3(BJ)": 1.97, "rev-vdW-DF2": 1.59, "RPBE": 1.93, "ωB97M-V on a cluster": 2.19}, "agreement": "The slab's 3 methods with dispersion span 0.38 eV, or 22% of r²SCAN+rVV10's value.", "zero_point_term_to_add_eV": {"r²SCAN+rVV10": -0.1}}, {"quantity": "saddle's energy from the gas", "definition": "The energy of the saddle less that of the reactants apart. It's negative where the saddle lies below the gas's level.", "eV": {"r²SCAN+rVV10": 1.39, "HSE06-D3(BJ)": 1.69, "rev-vdW-DF2": 1.3, "RPBE": 2.03, "ωB97M-V on a cluster": 1.89}, "agreement": "The slab's 3 methods with dispersion agree on the sign, and span 0.39 eV, or 28% of r²SCAN+rVV10's value. RPBE, without dispersion, has the same sign as r²SCAN+rVV10.", "zero_point_term_to_add_eV": {"r²SCAN+rVV10": -0.05}}, {"quantity": "reverse barrier", "definition": "The energy of the saddle less that of the path's end.", "eV": {"r²SCAN+rVV10": 1.07, "HSE06-D3(BJ)": 1.12, "rev-vdW-DF2": 0.84, "RPBE": 0.75, "ωB97M-V on a cluster": 1.41}, "agreement": "The slab's 3 methods with dispersion span 0.28 eV, or 26% of r²SCAN+rVV10's value.", "zero_point_term_to_add_eV": {"r²SCAN+rVV10": -0.11}}, {"quantity": "largest rise", "definition": "Each method's own largest rise from one state to a later one, between the reactants and the products, among the states that it calculated. In r²SCAN+rVV10 it's from the path's start to the saddle.", "eV": {"r²SCAN+rVV10": 1.75, "HSE06-D3(BJ)": 1.97, "rev-vdW-DF2": 1.59, "RPBE": 2.03, "ωB97M-V on a cluster": 2.19}, "agreement": "The slab's 3 methods with dispersion span 0.38 eV, or 22% of r²SCAN+rVV10's value.", "zero_point_term_to_add_eV": {"r²SCAN+rVV10": -0.1}}, {"quantity": "adsorption energy", "definition": "The energy of the path's start less that of the reactants apart. It's negative where the gas binds, before it reacts. Only places near the reacting sites were searched.", "eV": {"r²SCAN+rVV10": -0.35, "HSE06-D3(BJ)": -0.28, "rev-vdW-DF2": -0.29, "RPBE": 0.1, "ωB97M-V on a cluster": -0.3}, "agreement": "The slab's 3 methods with dispersion agree on the sign, and span 0.07 eV, or 20% of r²SCAN+rVV10's value. RPBE, without dispersion, has the opposite sign to r²SCAN+rVV10.", "zero_point_term_to_add_eV": {"r²SCAN+rVV10": 0.05}}, {"quantity": "reaction energy", "definition": "The energy of the path's end less that of the reactants apart. It's negative where the step releases energy. The product is the minimum in which this path ends, and may not be the lowest.", "eV": {"r²SCAN+rVV10": 0.32, "HSE06-D3(BJ)": 0.56, "rev-vdW-DF2": 0.46, "RPBE": 1.27, "ωB97M-V on a cluster": 0.48}, "agreement": "The slab's 3 methods with dispersion agree on the sign, and span 0.24 eV, or 75% of r²SCAN+rVV10's value. RPBE, without dispersion, has the same sign as r²SCAN+rVV10.", "zero_point_term_to_add_eV": {"r²SCAN+rVV10": 0.06}}, {"quantity": "reaction energy to the lowest product found"}], "rate_constants": {"about": "log₁₀ of rates in s⁻¹ over one saddle at one site, by harmonic transition-state theory. Each takes its method's energies, and r²SCAN+rVV10's quantum vibrations of the atoms that the zero-point terms cover, with those under 50 cm⁻¹ raised to that. The spread is that of the methods with dispersion. It isn't the whole error, since tunnelling, other paths, anharmonic motion and the other atoms' entropy are left out. None is given where a barrier is too low for the theory, or from a molecule that the method binds by under 3kT. They haven't been checked against measurements, and aren't rates of growth or etching.", "tables": [{"of": "From the gas over the saddle. It's for a free site and an ideal gas at 1 Torr, and holds while adsorbed molecules mostly desorb again. None is given where they would mostly fill the site.", "rates": [{"celsius": 25, "log10_per_second": {"r²SCAN+rVV10": -20.1, "HSE06-D3(BJ)": -25.2, "rev-vdW-DF2": -18.6, "RPBE": -30.9, "ωB97M-V on a cluster": -28.5}, "spread_in_decades": 9.9}, {"celsius": 250, "log10_per_second": {"r²SCAN+rVV10": -10.4, "HSE06-D3(BJ)": -13.2, "rev-vdW-DF2": -9.5, "RPBE": -16.5, "ωB97M-V on a cluster": -15.1}, "spread_in_decades": 5.6}, {"celsius": 600, "log10_per_second": {"r²SCAN+rVV10": -5.0, "HSE06-D3(BJ)": -6.7, "rev-vdW-DF2": -4.5, "RPBE": -8.7, "ωB97M-V on a cluster": -7.8}, "spread_in_decades": 3.3}]}, {"of": "From the path's start over the saddle. The molecule can desorb instead, so this doesn't rank gases by how readily they react.", "rates": [{"celsius": 25, "log10_per_second": {"r²SCAN+rVV10": -15.8, "HSE06-D3(BJ)": -19.5, "rev-vdW-DF2": -13.2, "RPBE": null, "ωB97M-V on a cluster": -23.2}, "spread_in_decades": 10.0}, {"celsius": 250, "log10_per_second": {"r²SCAN+rVV10": -3.8, "HSE06-D3(BJ)": -6.0, "rev-vdW-DF2": -2.4, "RPBE": null, "ωB97M-V on a cluster": -8.1}, "spread_in_decades": 5.7}, {"celsius": 600, "log10_per_second": {"r²SCAN+rVV10": 2.6, "HSE06-D3(BJ)": 1.3, "rev-vdW-DF2": 3.4, "RPBE": null, "ωB97M-V on a cluster": 0.0}, "spread_in_decades": 3.4}]}, {"of": "Backwards from the path's end over the saddle.", "rates": [{"celsius": 25, "log10_per_second": {"r²SCAN+rVV10": -3.4, "HSE06-D3(BJ)": -4.3, "rev-vdW-DF2": 0.6, "RPBE": 2.0, "ωB97M-V on a cluster": -9.1}, "spread_in_decades": 9.7}, {"celsius": 250, "log10_per_second": {"r²SCAN+rVV10": 3.8, "HSE06-D3(BJ)": 3.3, "rev-vdW-DF2": 6.1, "RPBE": 6.9, "ωB97M-V on a cluster": 0.6}, "spread_in_decades": 5.5}, {"celsius": 600, "log10_per_second": {"r²SCAN+rVV10": 7.7, "HSE06-D3(BJ)": 7.4, "rev-vdW-DF2": 9.1, "RPBE": 9.6, "ωB97M-V on a cluster": 5.8}, "spread_in_decades": 3.3}]}]}, "states": {"about": "All of these are r²SCAN+rVV10's, unless a key names another method. An atom's number is its place in the cell, and a bonded neighbour is any atom within about 1.3 times the sum of the covalent radii, which at a saddle can be a mere contact. Energies count from the surface before the step, with any arriving gas far away. An imaginary wavenumber is from DFT's curvature along a direction that the optimiser's model gave, so its size is roughly a lower limit. Stiff vibrations are the harmonic ones above 1300 cm⁻¹, of the atoms around the reacting bonds alone. A slab's gap and edges are those of the whole thin slab at its k-points, surface states and underside included, so they aren't the material's own. Those points omit Γ, so they can overstate even the slab's gap, and serve only to compare states. Where a molecule has no bound empty level, its LUMO is a state of its box. The dipole is the whole cell's, and is positive where its positive end is on top. Bader's charges are left out where their basins were doubtful, and on a slab with covalent bonds between like atoms, where their signs can mislead. Hirshfeld's are on another scale, and are usually several times smaller. ", "in_order": [{"state": "the surface before the step", "is": "a minimum", "lengths_Å": {"Ge49–Ge55": 2.43}, "bonded_neighbours_Å": {"Ge49": "F73 1.74, Ge55 2.43, Ge57 2.43, Ge45 2.45", "Ge55": "F79 1.74, Ge49 2.43, Ge53 2.43, Ge38 2.46"}, "hirshfeld_charges_e": {"Ge49": 0.21, "Ge55": 0.21}, "gap_eV": {"r²SCAN+rVV10": 2.07, "HSE06-D3(BJ)": 2.43}, "band_edges_from_the_vacuum_eV": {"r²SCAN+rVV10": {"highest_filled": -7.59, "lowest_empty": -5.52}, "HSE06-D3(BJ)": {"highest_filled": -7.84, "lowest_empty": -5.41}}, "dipole_e_Å": -1.97}, {"state": "the arriving gas", "is": "a molecule of HCl", "lengths_Å": {"Cl85–H86": 1.28}, "stiff_vibrations_per_cm": [2979], "bonded_neighbours_Å": {"Cl85": "H86 1.28", "H86": "Cl85 1.28"}, "hirshfeld_charges_e": {"Cl85": -0.11, "H86": 0.11}, "homo_lumo_gap_eV": {"r²SCAN+rVV10": 7.79, "HSE06-D3(BJ)": 8.3}}, {"state": "the path's start", "is": "a minimum", "energy_eV": -0.35, "lengths_Å": {"Ge49–Cl85": 3.23, "Ge55–H86": 3.63, "Cl85–H86": 1.29, "Ge49–Ge55": 2.43}, "stiff_vibrations_per_cm": [2892], "bonded_neighbours_Å": {"Ge49": "F73 1.74, Ge57 2.43, Ge55 2.43, Ge45 2.48", "Ge55": "F79 1.75, Ge53 2.43, Ge49 2.43, Ge38 2.45", "Cl85": "H86 1.29", "H86": "Cl85 1.29"}, "hirshfeld_charges_e": {"Ge49": 0.19, "Ge55": 0.19, "Cl85": -0.03, "H86": 0.11}, "gap_eV": {"r²SCAN+rVV10": 2.06, "HSE06-D3(BJ)": 2.42}, "dipole_e_Å": -1.84}, {"state": "the saddle", "is": "a saddle", "energy_eV": 1.39, "lengths_Å": {"Ge49–Cl85": 2.36, "Ge55–H86": 1.94, "Cl85–H86": 1.46, "Ge49–Ge55": 2.95}, "angles_deg": {"H86–Cl85–Ge49": 69, "Ge55–Ge49–Cl85": 77, "Cl85–H86–Ge55": 160, "Ge49–Ge55–H86": 51}, "imaginary_wavenumber_per_cm": 550, "bonded_neighbours_Å": {"Ge49": "F73 1.80, Cl85 2.36, Ge57 2.44, Ge45 2.52, Ge55 2.95", "Ge55": "F79 1.78, H86 1.94, Ge38 2.45, Ge53 2.45, Ge49 2.95", "Cl85": "H86 1.46, Ge49 2.36", "H86": "Cl85 1.46, Ge55 1.94"}, "hirshfeld_charges_e": {"Ge49": 0.24, "Ge55": 0.14, "Cl85": 0.1, "H86": 0.04}, "gap_eV": {"r²SCAN+rVV10": 1.4, "HSE06-D3(BJ)": 1.8}, "dipole_e_Å": -1.67}, {"state": "the path's end", "is": "a minimum", "energy_eV": 0.32, "lengths_Å": {"Ge49–Cl85": 2.13, "Ge55–H86": 1.53, "Cl85–H86": 2.74, "Ge49–Ge55": 3.46}, "stiff_vibrations_per_cm": [2127], "bonded_neighbours_Å": {"Ge49": "F73 1.78, Cl85 2.13, Ge57 2.46, Ge45 2.50", "Ge55": "H86 1.53, F79 1.76, Ge38 2.42, Ge53 2.45", "Cl85": "Ge49 2.13", "H86": "Ge55 1.53"}, "hirshfeld_charges_e": {"Ge49": 0.26, "Ge55": 0.23, "Cl85": -0.04, "H86": -0.04}, "gap_eV": {"r²SCAN+rVV10": 1.95, "HSE06-D3(BJ)": 2.33}, "dipole_e_Å": -1.86}]}, "structures": {"about": "Positions in Å of the reacting groups and the atoms that hold them, with the vacuum along +z. The minima and saddles are r²SCAN+rVV10's. The slab is periodic in its plane, so two bonded atoms may be printed a cell apart.", "the path's start": "Ge38 4.00 4.22 13.22; Ge45 6.00 0.06 13.27; Ge49 6.00 1.48 15.30; Ge53 1.99 1.42 15.22; Ge55 3.97 2.82 15.23; Ge57 8.02 2.84 15.21; F73 6.03 0.23 16.50; F79 3.83 4.04 16.47; Cl85 6.02 2.75 18.26; H86 6.04 4.00 17.96", "the saddle": "Ge38 4.03 4.20 13.19; Ge45 5.92 -0.04 13.25; Ge49 6.44 1.22 15.36; Ge53 2.15 1.49 15.13; Ge55 4.08 2.99 15.32; Ge57 8.14 2.97 15.26; F73 7.64 -0.05 15.78; F79 3.33 4.33 16.20; Cl85 5.55 0.96 17.54; H86 4.84 2.00 16.80", "the path's end": "Ge38 3.99 4.28 13.12; Ge45 5.97 -0.06 13.28; Ge49 6.52 1.02 15.46; Ge53 2.15 1.44 15.20; Ge55 3.85 3.20 15.28; Ge57 8.08 2.91 15.28; F73 7.86 -0.11 15.77; F79 2.90 4.45 16.06; Cl85 5.37 0.69 17.21; H86 5.14 3.18 16.09"}, "run_times": ["search for the step's paths with the learned potential PET-MAD and D3(BJ) (86 atoms): 4,397 s on 16 vCPUs (AMD EPYC).", "starts for a second search with the learned potential PET-MAD and D3(BJ) (86 atoms): 161 s on 8 vCPUs (Intel Xeon).", "searches for saddles and their ends with a learned potential, and not DFT (86 atoms): 125 s on one shared H100.", "single points on a second search's paths with the learned potential PET-MAD and D3(BJ) (86 atoms): 30 s on 4 vCPUs (AMD EPYC).", "search for the lowest product with the learned potential PET-MAD and D3(BJ) (86 atoms): 210 s on 16 vCPUs (AMD EPYC).", "first guesses at the step's saddles with the learned potential PET-MAD and D3(BJ) (86 atoms): 318 s on 16 vCPUs (AMD EPYC).", "relaxations with a learned potential, and not DFT (86 atoms): 39 s on one shared H100.", "checks of the proposed structures with the learned potential PET-MAD and D3(BJ) (86 atoms): 28 s on 8 vCPUs (Intel Xeon).", "single points of a molecule or a capped cluster in HSE06-D3(BJ), ωB97M-V, r²SCAN+rVV10, in a triple-zeta basis, in PySCF, 4 runs (20 to 22 atoms): 187 to 237 s each on 16 vCPUs (AMD EPYC).", "single points of a molecule or a capped cluster in HSE06-D3(BJ), ωB97M-V, r²SCAN+rVV10, in a triple-zeta basis, in PySCF (2 atoms): 6 s on 8 vCPUs (AMD EPYC)."]}